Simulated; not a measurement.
{"formula": "NaRh2GeAs", "space_group": "I4mm", "property": "Bader charges", "method": {"name": "r²SCAN, with Bader's analysis of the density", "program": "our DFT code", "known_error": "In our tests on over 100 crystals, our DFT code's and VASP's mean charges of an element differed by 0.01 e in the median, and by about 0.3 e at most, in perchlorates, where our DFT code's match a calculation with all the electrons."}, "notes": ["A Bader charge is not an oxidation state: in a salt it's usually smaller, and in an alloy it also counts how the atoms share the space.", "Our own script averages the atoms' charges, and gives any maximum of the density on a bond between two like atoms of a non-metal or metalloid to those atoms.", "Electrons between the atoms, as in an electride, count as an atom's unless the density has a maximum there."], "structure": {"cell": {"a": 4.083, "c": 10.589}, "sites": [["Na", "2a", 0, 0, 0], ["Rh", "4b", 0, 0.5, 0.2492], ["Ge", "2a", 0, 0, 0.374], ["As", "2a", 0, 0, 0.6259]], "relaxed_in": "r²SCAN", "starting_structure": "a calculated one from the Open Quantum Materials Database"}, "values": {"mean_charges_e": {"Na": 0.84, "Rh": -0.4, "Ge": 0.17, "As": -0.22}, "mean_basin_volumes_Å3": {"Na": 8.9, "Rh": 19.6, "Ge": 19.0, "As": 21.2}}, "ground_state": {"method": "r²SCAN", "program": "our DFT code", "energy_above_hull_meV_per_atom": 0, "magnetic_order": "none"}, "run_times": {"this_property": ["Our DFT code, r²SCAN single point with Bader charges (5 atoms, 972 k-points): 22 s on 4 vCPUs (Intel Xeon)."]}}